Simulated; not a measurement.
{"formula": "AcCdCr2O8", "space_group": "I-4m2", "property": "altermagnetism and spin splitting", "method": {"name": "r²SCAN+U (U = 1 eV on Cr)", "program": "dft", "known_error": "Its classing of a given order agreed with a second analysis for all 137 antiferromagnets in our tests, so it is as sure as the calculated order and structure."}, "notes": ["These values belong to the calculated collinear order, which may well not be the real one, and another order would have others.", "In the calculated order, spins are opposed in half of the Cr1–Cr1 pairs at 6.19 Å and in all at 6.50 Å. An element's sites are numbered as they come in the structure. The real crystal's pattern can be another.", "The values leave out spin–orbit coupling.", "The remaining notes are on the crystal's structure and ground state.", "r²SCAN+U can choose the wrong magnetic order, or give one to a crystal that really has none."], "values": {"is_altermagnet": false, "largest_spin_moment_within_a_sphere_μB": 0.72}, "structure": {"cell": {"a": 7.444, "c": 6.5}, "sites": [["Cd", "2a", 0, 0, 0], ["Cr", "2b", 0, 0, 0.5], ["Cr", "2c", 0, 0.5, 0.25], ["Ac", "2d", 0, 0.5, 0.75], ["O", "8i", 0.1752, 0, 0.3351], ["O", "8i", 0.3233, 0, 0.9026]], "relaxed_in": "r²SCAN+U (U = 1 eV on Cr)", "starting_structure": "a calculated one from the Alexandria database"}, "ground_state": {"method": "r²SCAN+U", "program": "dft", "energy_above_hull_meV_per_atom": 70, "magnetic_order": "antiferromagnetic"}, "notes_on_the_results": {"notes": ["It isn't an altermagnet, since a translation takes one spin's atoms to the other's, which makes the two spins' bands the same at every k-point. None of the orders that were searched is one.", "The remaining notes are on the crystal's structure and ground state.", "In our tests on oxides of tetravalent or pentavalent Cr, so narrow a gap in r²SCAN with a U was typically a quarter of HSE06's. So it may be several times too narrow, though the only one that we could set against measurement was too wide."]}}